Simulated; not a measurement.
{"formula": "MgPSe2S", "space_group": "C2/m", "property": "surface energy and band edges", "of": {"face": "(0 0 1)", "termination": "2 Se, with S at 0.17 Å beneath it as cut"}, "method": {"name": "r²SCAN+rVV10 on a slab, with HSE06 for the band edges that are marked so", "program": "dft", "known_error": "In our tests on ten faces, ionisation energies were on average 0.4 eV off in HSE06 and 0.8 in r²SCAN, and up to 1.1 and 1.7 too low (MgO), and seven faces' affinities 0.3 and 0.4 eV off on average, and up to 0.9 and 1.2; the surface energy is untested."}, "notes": ["Layers, chains or molecules can stay where the learned potential left them, with forces under the limit, so the outer atoms' moves are unsure.", "The cut breaks no bond between nearest neighbours.", "The slab is bare and stoichiometric. A learned potential (PET-OMat) chose its cut and starting positions, from which r²SCAN+rVV10 relaxed it, with its middle held. A reconstruction may have been missed.", "The remaining notes are on the crystal's structure and ground state.", "The gap in r²SCAN+rVV10 is typically 20 to 30% too narrow, by our tests."], "values": {"surface_energy_J_per_m2": 0.13, "cleavage_energy_meV_per_A2": 16.0, "ionisation_energy_eV": 6.34, "electron_affinity_eV": 3.8, "ionisation_energy_hse06_eV": 6.66, "electron_affinity_hse06_eV": 3.53, "gap_at_face_eV": 2.53, "tensile_surface_stress_averaged_over_directions_N_per_m": 0.0, "outer_atoms_move_out_from_slab_middle_A": {"Se": 0.01}}, "structure": {"cell": {"a": 6.226, "b": 10.993, "c": 6.979, "beta": 105.9}, "sites": [["Mg", "4g", 0, 0.1645, 0], ["P", "4i", 0.4583, 0, 0.8356], ["Se", "8j", 0.2405, 0.3353, 0.259], ["S", "4i", 0.2449, 0, 0.2342]], "relaxed_in": "r²SCAN+rVV10", "starting_structure": "a calculated one, made by putting other elements into a structure from the Materials Project or the Crystallography Open Database and relaxing it with the learned potential PET-OMat", "slab": {"atoms": 30, "thickness_A": 20.1, "surface_cell": {"a": 6.23, "b": 6.32, "gamma": 60.5}}}, "ground_state": {"method": "r²SCAN+rVV10", "program": "dft", "energy_above_hull_meV_per_atom": 3, "magnetic_order": "none"}, "run_times": {"this_property": ["The learned potential PET-OMat, first guess at the structure, which DFT may not use (10 atoms): 8 s on 4 vCPUs (AMD EPYC).", "The learned potential PET-OMat, screening and relaxations of candidate slabs (at most 128 atoms, 14 faces): 2.2 min on 16 vCPUs (Intel Xeon).", "r²SCAN+rVV10 relaxation in a fixed cell (20 atoms, 9 k-points, cell with vacuum, 4 steps): 6 s on 16 vCPUs (AMD EPYC).", "r²SCAN+rVV10 single point, 2 runs: 7 s (10 atoms, 4×4×4 k-mesh) and 21 s (20 atoms, 16 k-points, cell with vacuum) on 4 vCPUs.", "r²SCAN+rVV10 relaxation in a fixed cell (30 atoms, 9 k-points, cell with vacuum, 2 steps): 13 s on 16 vCPUs (AMD EPYC).", "r²SCAN+rVV10 single point (30 atoms, 16 k-points, cell with vacuum): 13 s on 16 vCPUs (AMD EPYC).", "r²SCAN+rVV10 single point (20 atoms, 4 k-points, cell with vacuum): 10 s on 4 vCPUs (AMD EPYC).", "r²SCAN+rVV10 single point with band energies (30 atoms, 16 k-points, bands at 13 k-points, cell with vacuum): 20 s on 16 vCPUs (AMD EPYC).", "r²SCAN+rVV10 single point with band energies, 2 runs (10 atoms, bands at 1 k-point): 6 s (30 k-points) and 7 s (45 k-points) on 4 vCPUs (AMD EPYC).", "HSE06 single point with band energies (10 atoms, 45 k-points, bands at 6 k-points): 21 s on 16 vCPUs (AMD EPYC).", "HSE06 single point (20 atoms, 4 k-points, cell with vacuum): 10 s on 16 vCPUs (AMD EPYC).", "Together these used 62 vCPU-minutes."]}}